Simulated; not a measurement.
{"formula": "MgGe2Te3", "space_group": "Immm", "property": "spin–orbit splittings at the band edges", "method": {"name": "r²SCAN with spin–orbit coupling", "program": "dft", "known_error": "In our tests on 11 semiconductors with no atom heavier than tellurium, r²SCAN's split-off energies were typically 5% under the measured ones (in Carrier and Wei, arXiv:cond-mat/0403409), while its gaps are usually too narrow, and its spin splittings have had only one test against measurement (Sakano et al., arXiv:1205.3005)."}, "notes": ["The bands, and so the gap, were made self-consistent with spin–orbit coupling, with no atom moved.", "The crystal has an inversion, which with time reversal keeps every level twofold, so no band's spins are split.", "Coordinates of k are in the reciprocal axes of the conventional cell."], "caution": "The crystal's structure or ground state is in some doubt; see the notes after the results.", "structure": {"cell": {"a": 4.228, "b": 5.926, "c": 12.592}, "sites": [["Mg", "2a", 0, 0, 0], ["Ge", "4i", 0, 0, 0.3343], ["Te", "2d", 0.5, 0, 0.5], ["Te", "4j", 0.5, 0, 0.1662]], "relaxed_in": "r²SCAN+rVV10", "starting_structure": "a calculated one from the Alexandria database"}, "values": {"r²SCAN_gap_without_the_coupling_eV": 0.31, "r²SCAN_gap_with_the_coupling_eV": 0.25, "valence_top_at": "zone-boundary point k = (0, 0, 1)", "conduction_bottom_at": "near k = (0.31, 0, 1)", "valence_spin_splitting_meV": 0, "valence_spin_splitting_coefficient_α_eV_Å": 0, "conduction_spin_splitting_meV": 0, "conduction_spin_splitting_coefficient_α_eV_Å": 0}, "ground_state": {"method": "r²SCAN+rVV10", "program": "dft", "energy_above_hull_meV_per_atom": 61, "magnetic_order": "none"}, "notes_on_the_results": {"notes": ["Without the coupling, neither edge is a threefold level that lies clear of the other bands, so no split-off energy is given.", "The remaining notes are on the crystal's structure and ground state.", "In r²SCAN+rVV10, a gap as narrow as this crystal's is often half the real one, or less."]}, "run_times": {"this_property": ["r²SCAN single point, 2 runs (6 atoms): 6 s (64 k-points) and 11 s (243 k-points) on 4 vCPUs (AMD EPYC).", "r²SCAN single point with band energies, 4 runs (6 atoms, 144 k-points): from 9 s (bands at 30 k-points) to 23 s (bands at 164 k-points) on 4 vCPUs (AMD EPYC), summing to 54 s.", "r²SCAN+SOC single point with band energies (6 atoms, 120 k-points, with a search for the band edges over many further k-points): 11 s on 16 vCPUs (AMD EPYC).", "Together these used 7.7 vCPU-minutes."]}}